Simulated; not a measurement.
{"material": "CoAl(110) on MoSi₂(110) (molybdenum disilicide structure)", "family": "metal films on silicides and a germanide", "design": {"metal": "CoAl(110)", "substrate": "MoSi2(110)"}, "interface": "CoAl(110) on MoSi₂(110) (molybdenum disilicide structure)", "metal_structure": "caesium chloride", "model": "A clean film on a clean face, at 0 K. It is strained to a common cell with at least six of its atoms to a layer, and never to a smaller one or a multiple of that, even where the two lattices match, so it usually meets the face at many different sites. The work of adhesion is the work to part them, or twice the metal's surface energy if that is less. The contact angle follows from it by the Young–Dupré equation.", "method": "r²SCAN+rVV10 with PAW at 450 eV, in the DFT code. The learned potential PET-MAD searched for the face's reconstruction and the film's placing, and DFT relaxed the lowest that it found, with the ceramic's lower half held and the film's outer layers rigid. There is no dipole correction. Each material's crystal and surface energy, and an insulator's band edges, were calculated once beforehand, and aren't among this design's timed runs.", "check_against_measurements": {"summary": "No measurement of wetting was found for these crystals, so the values are unchecked. On insulating oxides and halides, the same method's changes were 0.73 J/m² off, against 0.84 for predicting none.", "properties": {}}, "warnings": ["The film is perfectly ordered, and none of its elements is let gather at a face. Its contact angle is only formal."], "work_of_adhesion_J_per_m2": 4.14, "work_to_part_J_per_m2": 4.14, "work_to_part_before_sides_relax_J_per_m2": 4.61, "work_to_part_by_PET_MAD_J_per_m2": 3.59, "given_back_as_sides_relax_J_per_m2": {"film": 0.42, "ceramic": 0.06}, "contact_angle_degrees": 57, "metal_surface_energy_J_per_m2": 2.67, "ceramic_surface_energy_mean_of_both_faces_J_per_m2": 2.56, "first_layer_above_highest_ceramic_atom_angstrom": 2.14, "first_layer_to_nearest_ceramic_atom": {"Al–Mo": {"least_angstrom": 2.45, "mean_angstrom": 2.68, "film_atoms": 8, "film_atoms_near_the_least": 6, "near_means_within_angstrom": 0.35}, "Al–Si": {"least_angstrom": 2.55, "mean_angstrom": 2.87, "film_atoms": 8, "film_atoms_near_the_least": 5, "near_means_within_angstrom": 0.35}, "Co–Mo": {"least_angstrom": 2.97, "mean_angstrom": 2.98, "film_atoms": 8, "film_atoms_near_the_least": 8, "near_means_within_angstrom": 0.35}, "Co–Si": {"least_angstrom": 2.29, "mean_angstrom": 2.3, "film_atoms": 8, "film_atoms_near_the_least": 8, "near_means_within_angstrom": 0.35}}, "in_the_top_angstrom_of_a_cell_of_the_bare_face": "2 Si and 1 Mo", "area_angstrom2": 88.3, "film_principal_strains": [0.001, -0.0182], "angle_as_laid_between_film_shortest_in_plane_bond_and_face_shortest_repeat_degrees": 5.8, "k_mesh": [4, 2, 1], "crystals": ["MoSi₂ is indexed in I4/mmm, with a = 3.197 Å, c = 7.811 Å, as DFT relaxed it. It started from the Crystallography Open Database's entry 1010282, which PET-MAD relaxed first.", "CoAl is indexed in Pm-3m, with a = 2.818 Å, as DFT relaxed it. It started from the Materials Project's entry mp-284, which PET-MAD relaxed first."], "structure_relaxed_by_PET_MAD": {"cell_angstrom": [[-6.777, 3.913, 0.0], [-9.009, -7.826, 0.0], [0.0, 0.0, 25.972]], "elements": ["Mo", "Mo", "Mo", "Mo", "Mo", "Si", "Si", "Si", "Si", "Si", "Si", "Si", "Si", "Si", "Si", "Mo", "Mo", "Mo", "Mo", "Mo", "Si", "Si", "Si", "Si", "Si", "Si", "Si", "Si", "Si", "Si", "Mo", "Mo", "Mo", "Mo", "Mo", "Si", "Si", "Si", "Si", "Si", "Si", "Si", "Si", "Si", "Si", "Mo", "Mo", "Mo", "Mo", "Mo", "Si", "Si", "Si", "Si", "Si", "Si", "Si", "Si", "Si", "Si", "Al", "Al", "Al", "Al", "Al", "Al", "Al", "Al", "Co", "Co", "Co", "Co", "Co", "Co", "Co", "Co", "Al", "Al", "Al", "Al", "Al", "Al", "Al", "Al", "Co", "Co", "Co", "Co", "Co", "Co", "Co", "Co", "Al", "Al", "Al", "Al", "Al", "Al", "Al", "Al", "Co", "Co", "Co", "Co", "Co", "Co", "Co", "Co", "Al", "Al", "Al", "Al", "Al", "Al", "Al", "Al", "Co", "Co", "Co", "Co", "Co", "Co", "Co", "Co"], "positions_angstrom": [[-7.891, -1.957, 5.577], [-5.643, 1.956, 5.577], [-3.378, -1.957, 5.577], [-10.139, -5.869, 5.577], [-12.404, -1.957, 5.577], [-5.623, -0.643, 5.5], [-12.384, -4.556, 5.5], [-1.111, -0.643, 5.5], [-7.872, -4.556, 5.5], [-10.136, -0.643, 5.5], [-10.161, -3.268, 5.5], [-7.913, 0.644, 5.5], [-5.649, -3.268, 5.5], [-3.401, 0.644, 5.5], [-14.674, -3.268, 5.5], [-11.273, -3.913, 7.746], [-9.025, -0.0, 7.746], [-6.761, -3.913, 7.746], [-4.513, -0.0, 7.746], [0.0, 0.0, 7.746], [-9.007, -2.601, 7.746], [-6.759, 1.312, 7.746], [-4.494, -2.601, 7.746], [-11.255, -6.514, 7.746], [-13.519, -2.601, 7.746], [-6.779, -1.312, 7.746], [-4.531, 2.601, 7.746], [-2.266, -1.312, 7.746], [-9.027, -5.225, 7.746], [-11.292, -1.312, 7.746], [-7.894, -1.955, 10.014], [-5.645, 1.963, 10.014], [-3.38, -1.954, 10.01], [-10.145, -5.872, 10.016], [-12.41, -1.957, 10.012], [-5.629, -0.644, 10.009], [-12.394, -4.564, 10.014], [-1.114, -0.644, 10.013], [-7.882, -4.563, 9.995], [-10.143, -0.644, 9.999], [-10.157, -3.266, 10.013], [-7.904, 0.653, 9.995], [-5.643, -3.266, 10.002], [-3.392, 0.657, 10.013], [-14.673, -3.264, 10.017], [-11.288, -3.948, 12.192], [-9.013, 0.028, 12.18], [-6.78, -3.944, 12.179], [-4.503, 0.038, 12.186], [-6.781, 3.914, 12.236], [-9.039, -2.579, 12.264], [-6.756, 1.258, 12.25], [-4.528, -2.623, 12.261], [-11.23, -6.522, 12.315], [-13.517, -2.574, 12.255], [-6.744, -1.329, 12.267], [-4.558, 2.606, 12.315], [-2.265, -1.338, 12.246], [-9.034, -5.171, 12.257], [-11.26, -1.278, 12.257], [-6.789, 3.893, 14.704], [-10.177, 5.851, 14.504], [-11.596, 3.388, 14.624], [-8.191, 1.449, 14.475], [-12.971, 0.979, 14.516], [-9.614, -1.018, 14.512], [-14.394, -1.484, 14.478], [-17.769, 0.481, 14.636], [-9.163, 3.69, 14.262], [-12.557, 5.643, 14.306], [-13.998, 3.182, 14.449], [-10.553, 1.223, 14.445], [-15.371, 0.687, 14.439], [-12.032, -1.272, 14.431], [-16.802, -1.765, 14.301], [-13.422, -3.723, 14.254], [-8.49, 4.873, 16.47], [-5.086, 2.914, 16.469], [-13.278, 4.392, 16.464], [-9.877, 2.434, 16.462], [-14.682, 1.936, 16.461], [-11.293, -0.021, 16.458], [-16.084, -0.519, 16.465], [-12.709, -2.473, 16.464], [-7.5, 2.652, 16.503], [-10.872, 4.644, 16.498], [-12.286, 2.175, 16.493], [-8.893, 0.235, 16.504], [-13.693, -0.276, 16.502], [-17.076, 1.699, 16.494], [-15.085, -2.691, 16.503], [-18.491, -0.772, 16.501], [-6.787, 3.892, 18.48], [-10.176, 5.848, 18.48], [-11.581, 3.403, 18.48], [-8.192, 1.446, 18.48], [-12.986, 0.957, 18.48], [-9.597, -0.999, 18.48], [-14.391, -1.488, 18.48], [-17.78, 0.468, 18.48], [-9.184, 3.647, 18.48], [-12.573, 5.604, 18.48], [-13.978, 3.158, 18.48], [-10.589, 1.202, 18.48], [-15.383, 0.713, 18.48], [-11.994, -1.244, 18.48], [-16.788, -1.733, 18.48], [-13.399, -3.689, 18.48], [-8.482, 4.87, 20.472], [-5.093, 2.914, 20.472], [-13.275, 4.381, 20.472], [-9.887, 2.425, 20.472], [-14.68, 1.936, 20.472], [-11.292, -0.021, 20.472], [-16.085, -0.51, 20.472], [-12.697, -2.466, 20.472], [-7.49, 2.669, 20.472], [-10.878, 4.626, 20.472], [-12.283, 2.18, 20.472], [-8.895, 0.224, 20.472], [-13.688, -0.265, 20.472], [-17.077, 1.691, 20.472], [-15.094, -2.711, 20.472], [-18.482, -0.754, 20.472]]}, "structure_relaxed_by_DFT": {"cell_angstrom": [[-6.777, 3.913, 0.0], [-9.009, -7.826, 0.0], [0.0, 0.0, 25.972]], "elements": ["Mo", "Mo", "Mo", "Mo", "Mo", "Si", "Si", "Si", "Si", "Si", "Si", "Si", "Si", "Si", "Si", "Mo", "Mo", "Mo", "Mo", "Mo", "Si", "Si", "Si", "Si", "Si", "Si", "Si", "Si", "Si", "Si", "Mo", "Mo", "Mo", "Mo", "Mo", "Si", "Si", "Si", "Si", "Si", "Si", "Si", "Si", "Si", "Si", "Mo", "Mo", "Mo", "Mo", "Mo", "Si", "Si", "Si", "Si", "Si", "Si", "Si", "Si", "Si", "Si", "Al", "Al", "Al", "Al", "Al", "Al", "Al", "Al", "Co", "Co", "Co", "Co", "Co", "Co", "Co", "Co", "Al", "Al", "Al", "Al", "Al", "Al", "Al", "Al", "Co", "Co", "Co", "Co", "Co", "Co", "Co", "Co", "Al", "Al", "Al", "Al", "Al", "Al", "Al", "Al", "Co", "Co", "Co", "Co", "Co", "Co", "Co", "Co", "Al", "Al", "Al", "Al", "Al", "Al", "Al", "Al", "Co", "Co", "Co", "Co", "Co", "Co", "Co", "Co"], "positions_angstrom": [[-7.891, -1.957, 5.577], [-5.643, 1.956, 5.577], [-3.378, -1.957, 5.577], [-10.139, -5.869, 5.577], [-12.404, -1.957, 5.577], [-5.623, -0.643, 5.5], [-12.384, -4.556, 5.5], [-1.111, -0.643, 5.5], [-7.872, -4.556, 5.5], [-10.136, -0.643, 5.5], [-10.161, -3.268, 5.5], [-7.913, 0.644, 5.5], [-5.649, -3.268, 5.5], [-3.401, 0.644, 5.5], [-14.674, -3.268, 5.5], [-11.273, -3.913, 7.746], [-9.025, 0.0, 7.746], [-6.761, -3.913, 7.746], [-4.513, 0.0, 7.746], [0.0, 0.0, 7.746], [-9.007, -2.601, 7.746], [-6.759, 1.312, 7.746], [-4.494, -2.601, 7.746], [-11.255, -6.514, 7.746], [-13.519, -2.601, 7.746], [-6.779, -1.312, 7.746], [-4.531, 2.601, 7.746], [-2.266, -1.312, 7.746], [-9.027, -5.225, 7.746], [-11.292, -1.312, 7.746], [-7.892, -1.956, 10.014], [-5.644, 1.966, 9.991], [-3.377, -1.956, 10.004], [-10.141, -5.876, 9.991], [-12.409, -1.956, 10.003], [-5.63, -0.651, 10.017], [-12.406, -4.568, 10.008], [-1.118, -0.656, 10.026], [-7.892, -4.558, 9.989], [-10.142, -0.643, 10.008], [-10.156, -3.261, 10.018], [-7.895, 0.644, 9.99], [-5.643, -3.268, 10.01], [-3.378, 0.656, 10.002], [-14.668, -3.257, 10.027], [-11.292, -3.963, 12.172], [-9.012, 0.036, 12.18], [-6.776, -3.954, 12.178], [-4.489, 0.061, 12.163], [-6.778, 3.914, 12.242], [-9.058, -2.577, 12.288], [-6.751, 1.254, 12.248], [-4.54, -2.599, 12.287], [-11.225, -6.535, 12.294], [-13.511, -2.583, 12.256], [-6.72, -1.334, 12.298], [-4.562, 2.621, 12.296], [-2.271, -1.332, 12.253], [-9.038, -5.168, 12.253], [-11.251, -1.3, 12.275], [-6.789, 3.891, 14.692], [-10.179, 5.845, 14.46], [-11.611, 3.367, 14.573], [-8.194, 1.438, 14.457], [-12.966, 0.987, 14.492], [-9.622, -1.03, 14.488], [-14.393, -1.48, 14.456], [-17.758, 0.493, 14.594], [-9.177, 3.668, 14.273], [-12.564, 5.635, 14.301], [-14.027, 3.163, 14.445], [-10.554, 1.189, 14.444], [-15.347, 0.703, 14.432], [-12.032, -1.244, 14.431], [-16.799, -1.763, 14.293], [-13.41, -3.71, 14.263], [-8.493, 4.871, 16.448], [-5.086, 2.911, 16.448], [-13.279, 4.388, 16.441], [-9.88, 2.432, 16.44], [-14.683, 1.933, 16.454], [-11.294, -0.023, 16.45], [-16.085, -0.519, 16.443], [-12.708, -2.476, 16.442], [-7.501, 2.648, 16.472], [-10.875, 4.639, 16.451], [-12.286, 2.175, 16.46], [-8.896, 0.23, 16.478], [-13.692, -0.275, 16.475], [-17.079, 1.694, 16.463], [-15.086, -2.69, 16.473], [-18.491, -0.774, 16.454], [-6.789, 3.891, 18.456], [-10.178, 5.847, 18.456], [-11.583, 3.402, 18.456], [-8.194, 1.445, 18.456], [-12.988, 0.956, 18.456], [-9.599, -1.0, 18.456], [-14.393, -1.489, 18.456], [-17.782, 0.467, 18.456], [-9.186, 3.646, 18.456], [-12.575, 5.603, 18.456], [-13.98, 3.157, 18.456], [-10.591, 1.201, 18.456], [-15.385, 0.712, 18.456], [-11.996, -1.245, 18.456], [-16.79, -1.734, 18.456], [-13.401, -3.69, 18.456], [-8.484, 4.869, 20.448], [-5.095, 2.913, 20.448], [-13.277, 4.38, 20.448], [-9.889, 2.424, 20.448], [-14.682, 1.934, 20.448], [-11.294, -0.022, 20.448], [-16.087, -0.511, 20.448], [-12.699, -2.468, 20.448], [-7.492, 2.668, 20.448], [-10.88, 4.624, 20.448], [-12.285, 2.179, 20.448], [-8.897, 0.222, 20.448], [-13.69, -0.267, 20.448], [-17.079, 1.69, 20.448], [-15.096, -2.712, 20.448], [-18.484, -0.756, 20.448]]}, "run_times": ["search of a film's placings with PET-MAD (124 atoms): 102 s on 16 vCPUs (AMD EPYC).", "r²SCAN+rVV10 relaxation of a slab, 5 runs (60 to 124 atoms): 40 to 165 s each on 16 vCPUs (AMD EPYC, Intel Xeon)."]}